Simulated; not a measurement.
{"formula": "Ca3InAs2N", "space_group": "Immm", "property": "phonon spectrum", "method": {"name": "harmonic phonons by finite displacements in r²SCAN", "program": "Our DFT code for the forces and phonopy 4.13 for the interpolation, with our own scripts for the force constants and sums", "known_error": "In our tests of r²SCAN, 11 of 136 crystals with a measured structure had an imaginary mode, and in 7 crystals whose lowest mode was at 20i to 73i cm⁻¹, VASP's lay within 9 cm⁻¹ of it."}, "notes": ["The force constants are from frozen waves at 5 distinct wavevectors, on a superlattice that is at least 8 Å across.", "The electrons are smeared by 0.15 eV, which weakens any anomaly that comes from the Fermi surface.", "The zone's boundary is listed only where a wave doubles the cell.", "In a metal an imaginary mode can depend on the functional: in our test on a compound without moments, one of about 70i cm⁻¹ in r²SCAN was a real 75 in PBEsol.", "The k-points can move a metal's low modes far: in our tests a denser mesh raised one by half in one metal, and made a large imaginary one real in another.", "The dispersion's lines are in the reciprocal axes of the conventional cell, and run from Γ up to the wave that doubles the primitive cell. A point with * is interpolated, which is least sure for the lowest branches, and can make a real mode imaginary. On a superlattice under 10 Å across, a low mode with * can be off by half or more, as one was in our test of HfVGe.", "A negative frequency is an imaginary one.", "Wavevectors q are in the reciprocal axes of the conventional cell."], "caution": "Some of these results are doubtful; see the notes after them.", "structure": {"cell": {"a": 4.421, "b": 4.594, "c": 15.184}, "sites": [["Ca", "2a", 0, 0, 0], ["Ca", "4j", 0.5, 0, 0.335], ["In", "2c", 0.5, 0.5, 0], ["As", "4j", 0.5, 0, 0.1374], ["N", "2d", 0.5, 0, 0.5]], "relaxed_in": "r²SCAN", "starting_structure": "a calculated one from the Alexandria database"}, "values": {"has_imaginary_modes": true, "most_imaginary_frequency_cm-1": -38, "most_imaginary_at": "q = (1/2, 1/2, 0)", "highest_frequency_cm-1": 550, "optical_frequencies_at_gamma_cm-1": [38, 83, 94, 110, 114, 127, 138, 139, 148, 165, 177, 210, 214, 231, 234, 289, 484, 508], "frequencies_at_zone_boundary_cm-1": {"q = (1/2, 1/2, 0)": [-38, 21, 83, 87, 112, 123, 124, 138, 139, 143, 150, 151, 171, 198, 205, 206, 235, 282, 356, 435, 541], "q = (0, 1/2, 1/2)": [22, 83, 88, 96, 98, 107, 118, 118, 129, 132, 142, 160, 167, 198, 199, 215, 239, 276, 344, 491, 550], "q = (0, 0, 1)": [24, 42, 67, 78, 78, 101, 120, 124, 127, 131, 134, 135, 145, 166, 215, 235, 238, 243, 323, 486, 509], "q = (1/2, 0, 1/2)": [26, 64, 80, 99, 106, 106, 119, 124, 128, 148, 150, 163, 170, 202, 216, 221, 231, 247, 265, 480, 510]}, "dispersion_cm-1": {"(ζ, 0, 0)": {"ζ = 0": [0, 0, 0, 38, 83, 94, 110, 114, 127, 138, 139, 148, 165, 177, 210, 214, 231, 234, 289, 484, 508], "ζ = 1/4*": [38, 49, 61, 72, 88, 90, 114, 122, 135, 139, 146, 159, 168, 178, 208, 232, 234, 237, 270, 480, 509], "ζ = 1/2*": [24, 62, 82, 98, 108, 110, 112, 128, 128, 145, 151, 162, 173, 196, 217, 227, 232, 243, 266, 480, 510], "ζ = 3/4*": [29, 52, 72, 76, 85, 108, 121, 125, 134, 134, 149, 159, 171, 178, 219, 231, 234, 238, 297, 482, 509], "ζ = 1": [24, 42, 67, 78, 78, 101, 120, 124, 127, 131, 134, 135, 145, 166, 215, 235, 238, 243, 323, 486, 509]}, "(0, ζ, 0)": {"ζ = 0": [0, 0, 0, 38, 83, 94, 110, 114, 127, 138, 139, 148, 165, 177, 210, 214, 231, 234, 289, 484, 508], "ζ = 1/4*": [26, 58, 71, 83, 89, 98, 113, 122, 129, 142, 142, 147, 158, 187, 197, 208, 241, 276, 302, 487, 528], "ζ = 5/12*": [-8, 81, 88, 90, 102, 112, 117, 118, 122, 133, 145, 157, 167, 197, 199, 204, 243, 272, 340, 490, 547], "ζ = 1/2*": [16, 82, 84, 98, 104, 107, 118, 123, 124, 129, 140, 160, 169, 198, 203, 212, 238, 277, 344, 491, 550], "ζ = 3/4*": [54, 69, 73, 73, 102, 103, 107, 126, 127, 132, 136, 151, 153, 196, 208, 231, 231, 297, 303, 489, 528], "ζ = 1": [24, 42, 67, 78, 78, 101, 120, 124, 127, 131, 134, 135, 145, 166, 215, 235, 238, 243, 323, 486, 509]}, "(0, 0, ζ)": {"ζ = 0": [0, 0, 0, 38, 83, 94, 110, 114, 127, 138, 139, 148, 165, 177, 210, 214, 231, 234, 289, 484, 508], "ζ = 1/4*": [13, 15, 30, 40, 86, 93, 109, 115, 128, 138, 138, 148, 161, 178, 211, 215, 233, 234, 294, 484, 508], "ζ = 1/2*": [20, 28, 49, 57, 89, 93, 106, 117, 130, 135, 138, 147, 153, 176, 215, 221, 234, 237, 307, 485, 509], "ζ = 3/4*": [23, 38, 60, 74, 83, 103, 106, 121, 131, 132, 137, 143, 146, 169, 215, 233, 235, 241, 318, 485, 509], "ζ = 1": [24, 42, 67, 78, 78, 101, 120, 124, 127, 131, 134, 135, 145, 166, 215, 235, 238, 243, 323, 486, 509]}}, "density_of_states": {"bin_width_cm-1": 40, "percent_of_modes": [5, 7, 18, 25, 10, 15, 4, 3, 2, 0, 0, 3, 4, 3], "percent_imaginary": 0.6}, "mean_frequency_cm-1": null, "zero_point_energy_meV_per_atom": null, "vibrational_entropy_J_per_K_mol_atoms": null, "isochoric_heat_capacity_J_per_K_mol_atoms": null}, "ground_state": {"method": "r²SCAN", "program": "our DFT code", "energy_above_hull_meV_per_atom": 43, "magnetic_order": "none"}, "notes_on_the_results": {"notes": ["The imaginary modes weren't calculated again with more k-points, although too few can make one where the bands are steep.", "There are imaginary modes at 1 of the 5 wavevectors that were calculated. The lowest calculated mode is 38i cm⁻¹ at q = (1/2, 1/2, 0). It has 73% of its kinetic energy on In and 21% on Ca. So the crystal, as calculated, would distort at 0 K, unless zero-point motion prevents it. Heat can make such a structure stable, which harmonic phonons can't show.", "The sums over the modes don't count as values, since they need every mode to be real. With every imaginary mode, which is 0.6% of all, taken as a real one of the same size, the sums over the zone give a mean frequency of 184 cm⁻¹, a zero-point energy of 34.2 meV per atom, and at 298 K an entropy of 34.5 and a heat capacity of 22.9 J/(K·mol of atoms). The lowest gap in the spectrum runs from 356 to 435 cm⁻¹.", "It's calculated as a metal, without LO–TO splitting, so if the real crystal has a gap, the top of each band of modes may be too low.", "The remaining notes are on the crystal's structure and ground state.", "The ground state's bands, in r²SCAN, touch or overlap only slightly, and that functional can close a real gap."]}, "run_times": {"this_property": ["Our DFT code, r²SCAN single point (7 atoms, 576 k-points): 24 s on 4 vCPUs (AMD EPYC).", "Our DFT code, r²SCAN single point, 39 runs: from 18 s (7 atoms, 576 k-points) to 41 s (14 atoms, 288 k-points) on 16 vCPUs, summing to 20 min.", "phonopy, phonon spectrum and thermal properties from given force constants (7 atoms): 2 s on 4 vCPUs (Intel Xeon).", "phonopy, phonon density of states from given force constants (7 atoms): 1 s on 4 vCPUs (Intel Xeon).", "phonopy, phonon dispersion from given force constants (7 atoms): 1 s on 4 vCPUs (Intel Xeon).", "Together these used 5.2 vCPU-hours."]}}